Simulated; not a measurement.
{"formula": "Ba2Pd4BiAs3", "space_group": "P-4m2", "property": "plasma frequency and Fermi velocity", "method": {"name": "r²SCAN", "program": "The DFT code and BoltzTraP2 26.3.1", "known_error": "In our tests on 28 metals, its plasma frequencies missed the measured ones by 13% in the median and were mostly too high, most of all in the magnets Fe and FeSn, at 1.7 and 2.6 times the measured."}, "notes": ["BoltzTraP2 interpolated the bands from 594 irreducible k-points. The sums over the Fermi surface are at 300 K, without spin–orbit coupling. The plasma frequency is Drude's, unscreened. All electrons are taken to have one mean free path λ, which isn't calculated. Correlations that make electrons heavier are left out."], "structure": {"cell": {"a": 4.595, "c": 10.593}, "sites": [["Ba", "2g", 0, 0.5, 0.2374], ["Pd", "1a", 0, 0, 0], ["Pd", "1b", 0.5, 0.5, 0], ["Pd", "2g", 0, 0.5, 0.6401], ["Bi", "1c", 0.5, 0.5, 0.5], ["As", "1d", 0, 0, 0.5], ["As", "2g", 0, 0.5, 0.8818]], "relaxed_in": "r²SCAN", "starting_structure": "a calculated one from the Alexandria database"}, "values": {"plasma_frequency_eV": 3.51, "rms_fermi_velocity_1e5_m_per_s": 4.38, "resistivity_times_mean_free_path_1e-16_ohm_m2": 19.7, "lowest_plasma_frequency_eV": 1.7, "highest_plasma_frequency_eV": 4.13, "resistivity_times_mean_free_path_along_best_axis_1e-16_ohm_m2": 14.5, "resistivity_times_mean_free_path_along_worst_axis_1e-16_ohm_m2": 72.1}, "ground_state": {"method": "r²SCAN", "program": "dft", "energy_above_hull_meV_per_atom": 46, "magnetic_order": "none"}, "notes_on_the_results": {"notes": ["The plasma frequency is 4.13 eV in the ab plane and 1.70 along c, with a root mean square of 3.51. On their own k-mesh, these sums have 0.55 states per eV and atom at the Fermi level.", "The resistivity times λ is 14.5 × 10⁻¹⁶ Ω m² in the ab plane and 72.1 along c, with a harmonic mean of 19.7."]}, "run_times": {"this_property": ["r²SCAN single point with band energies (10 atoms, 196 k-points, bands at 40 k-points): 29 s on 4 vCPUs (AMD EPYC).", "r²SCAN single point with band energies, 6 runs (10 atoms, 196 k-points): from 17 s (bands at 105 k-points) to 42 s (bands at 320 k-points) on 16 vCPUs, summing to 3.3 min.", "BoltzTraP2, band interpolation and Boltzmann transport, 4 runs (10 atoms, 5 bands): from 3 s (40 irreducible k-points) to 5 s (594 irreducible k-points) on 4 vCPUs (AMD EPYC), summing to 15 s.", "Together these used 55 vCPU-minutes."]}}